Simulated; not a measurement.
{"material": "amorphous SiO₂/largely crystalline HfO₂ with an oxide layer of 75% Dy and 25% Gd", "family": "dipole layers between amorphous silica and largely crystalline hafnia", "design": {"dopant": "Gd", "codopant": "Dy", "share": 75}, "added_cations_1e14_per_cm2": {"Dy": 5.44, "Gd": 1.81}, "method": "Learned potentials made this structure. NEP89 quenched the two films, and PET-MAD relaxed them, and then, with every mass set to 25 u, melted the middle of the stack at 5000 K, held it at 3200 K for 4.5 ps, cooled it to 1400 K in 9 ps and then to 100 K, and relaxed it. r²SCAN in VASP at 420 eV (PAW, Γ point, dipole correction) then relaxed it for up to 12 steps, towards 0.12 eV/Å. Atoms tagged 0 stayed where the potentials put them, and those tagged 2 moved as one body. A threshold shift is the vacuum step of a blank, which is the same stack with a layer of HfO₂, less this stack's. The learned potential is poor for open 4f shells, so it melted Y in place of Dy, and only the DFT relaxation tells the two apart. There Dy is trivalent, with its 4f electrons held in the core, so their levels are left out of the gap. The learned potential is poor for open 4f shells, so it melted Y in place of Gd, and only the DFT relaxation tells the two apart. There Gd is trivalent, with its 4f electrons held in the core, so their levels are left out of the gap. Our DFT code has no PAW file of Eu, Gd or Yb with 4f in the core, so VASP calculated these cells. The undoped ones are our DFT code's.", "check_against_measurements": "This method missed its check: for six elements, differences between mean shifts were 0.32 V off, where 0.25 was allowed and predicting no change gives 0.44. That supports a large change's direction, and not its size. The other quantities are unchecked. Measured with Dy alone, in other stacks: about −0.25 V from a 1 nm cap, of which an unknown share reached the interface (Van Elshocht et al., Journal of Vacuum Science and Technology B 27, 209, 2009). Measured with Gd alone, in other stacks: about −0.35 V from a cap of unknown dose, though +0.11 V without the gate's silicon overlayer (Caraveo-Frescas et al., Applied Physics Letters, 2012).", "limits": "There is no silicon channel, gate metal or fixed charge, and the layer was put at the interface by hand. The potentials have no explicit long-range electrostatics. PET-MAD's energies favour large dipoles more than r²SCAN's do, so it probably exaggerates differences between layers. The slab's free faces can set its gap. The melt's height is fixed by an assumed volume for each oxide, which the added thickness mostly repeats.", "note": "This is one small glass. Its step scatters from glass to glass by 0.6 to 1.2 V, depending on the layer, so only the mean of many is a prediction. A state's shares are of its weight inside VASP's PAW spheres, and another division would give other shares.", "caution": "Some of these results are doubtful; see the notes after them.", "zero_of_the_shifts": "The blank only adds HfO₂ to HfO₂, which should shift nothing, yet its vacuum step lies 0.26 ± 0.05 V from that of the stack with no layer, for an unknown cause. So the zero of these shifts is unsure by about that much, and those from the blank were mostly more negative than the measured ones.", "threshold_shift_of_all_cells_V": {"mean": -0.451, "standard_error": 0.075, "cells": 128, "mean_from_the_stack_with_no_layer": -0.186}, "r2SCAN": {"vacuum_step_hafnia_less_silica_eV": -2.022, "slab_gap_eV": 4.194, "highest_filled_state_shares": {"O": 0.94, "Si": 0.01, "Hf": 0.0, "Dy": 0.05, "Gd": 0.0}, "lowest_empty_state_shares": {"O": 0.13, "Si": 0.0, "Hf": 0.86, "Dy": 0.0, "Gd": 0.0}, "threshold_shift_V": 0.078, "largest_force_left_eV_per_angstrom": 0.213, "dopants": {"Dy": {"effective_coordination_number": 5.31, "oxygen_bond_angstrom": 2.274, "share_of_its_oxygens_on_Si": 0.59, "share_of_its_oxygens_on_Hf": 0.52}, "Gd": {"effective_coordination_number": 5.65, "oxygen_bond_angstrom": 2.325, "share_of_its_oxygens_on_Si": 0.6, "share_of_its_oxygens_on_Hf": 0.5}}, "Si_O_Si_bridges": 37, "oxygens_on_one_Si": 22, "O_O_bonds": 0}, "structure_from_the_learned_potentials": {"cell_angstrom": [10.5, 10.5, 29.0], "elements": "O O O O O Si Si O Si Si Si Si O O O O O O Si O O O Si O Si Si O Si Si O O O O O O Si O O O O Si O O O O Si Si Si O O O Si Si Si O O O O O O O Si O O O Si O O Si Si O O Hf Hf O Hf Hf O Hf O O O O O Hf O O O O Hf O O Hf Hf Hf Hf Hf O Hf O O Hf Hf O O O O O O O O Hf O O Hf O Hf O O O O O Hf O O Hf O O O O O Hf O O O O Hf O Hf O O O Hf O O O Dy Dy Gd O O O O O Dy Dy O Dy O Dy O O Gd O", "tags": "11100010101011010011110001001100010111001110101101010011110111000111000021212112221112111112212111112221211122222222222121111112212221112112122211111111111111111111", "positions_angstrom": [[9.479, 9.675, 10.166], [1.539, 7.742, 9.912], [5.62, 0.677, 16.091], [3.056, 2.138, 5.148], [9.836, 2.84, 7.44], [6.588, 8.017, 8.397], [6.606, 6.467, 11.286], [6.633, 6.939, 7.193], [2.974, 8.268, 9.313], [5.746, 5.693, 6.705], [5.452, 3.699, 11.205], [9.728, 3.36, 5.886], [1.779, 0.907, 11.82], [7.751, 0.96, 14.188], [7.892, 8.933, 8.243], [5.85, 6.998, 15.547], [4.562, 0.267, 6.315], [6.863, 2.815, 7.38], [5.63, 7.708, 14.095], [8.395, 4.135, 14.411], [5.454, 0.479, 12.98], [6.624, 7.4, 9.932], [1.737, 2.535, 5.981], [1.404, 1.349, 7.058], [3.181, 6.99, 6.561], [0.26, 7.023, 9.179], [0.522, 5.616, 8.39], [4.098, 9.515, 7.182], [9.346, 10.198, 11.666], [8.188, 2.357, 16.311], [2.936, 9.624, 8.333], [5.341, 8.984, 8.071], [10.031, 4.957, 6.011], [0.63, 3.338, 11.644], [1.696, 6.51, 6.159], [0.657, 1.808, 11.137], [3.673, 8.65, 10.703], [1.744, 7.403, 13.252], [3.284, 7.019, 8.195], [5.412, 4.876, 8.066], [8.892, 1.257, 15.299], [0.597, 1.704, 9.527], [5.577, 5.28, 10.918], [1.871, 3.975, 6.75], [6.652, 3.187, 12.201], [6.883, 3.196, 5.786], [2.883, 1.132, 18.145], [7.63, 3.813, 15.795], [3.531, 8.483, 6.059], [8.29, 5.077, 16.612], [0.426, 2.668, 5.026], [2.839, 7.038, 14.404], [5.512, 3.273, 8.181], [0.095, 1.511, 8.013], [10.313, 8.211, 8.127], [6.535, 9.072, 14.401], [9.791, 6.698, 10.372], [4.109, 3.441, 12.096], [6.562, 4.777, 5.656], [7.844, 9.838, 12.2], [9.613, 1.324, 11.676], [9.337, 9.417, 8.59], [9.449, 0.382, 7.915], [4.343, 6.039, 5.98], [8.344, 2.953, 5.178], [6.849, 10.337, 13.379], [5.503, 2.918, 9.762], [5.994, 7.234, 12.62], [0.892, 5.282, 6.851], [4.426, 1.811, 5.939], [4.299, 2.592, 7.362], [5.72, 2.302, 5.09], [7.341, 1.843, 23.544], [0.516, 3.068, 19.858], [2.088, 0.7, 23.964], [0.51, 8.285, 19.782], [3.84, 1.85, 23.544], [7.442, 1.35, 18.657], [9.042, 0.083, 18.384], [2.085, 5.953, 23.972], [0.338, 3.103, 21.965], [9.088, 8.393, 23.913], [7.186, 6.434, 18.817], [0.409, 4.455, 18.412], [3.85, 3.495, 19.673], [5.593, 0.699, 23.967], [2.068, 7.236, 19.034], [7.992, 5.853, 11.887], [2.316, 1.913, 19.479], [5.881, 2.031, 17.447], [10.498, 5.152, 13.31], [0.336, 5.628, 22.157], [3.836, 7.103, 23.542], [1.568, 1.309, 15.115], [9.089, 9.761, 22.435], [7.066, 2.97, 19.921], [7.412, 8.179, 19.807], [5.575, 4.405, 20.375], [1.807, 5.715, 17.459], [10.074, 1.537, 19.164], [9.086, 5.951, 23.974], [0.338, 1.846, 23.545], [5.59, 9.764, 22.439], [3.612, 4.923, 18.111], [5.588, 5.955, 23.971], [2.045, 9.514, 20.354], [3.714, 10.225, 18.306], [2.128, 4.299, 20.403], [7.341, 0.378, 22.146], [5.588, 3.142, 23.919], [9.089, 3.138, 23.927], [2.087, 9.767, 22.435], [2.085, 8.394, 23.908], [0.337, 8.354, 21.955], [7.339, 7.1, 23.544], [0.337, 0.381, 22.149], [9.088, 4.51, 22.452], [7.348, 3.101, 21.966], [5.584, 8.396, 23.914], [5.307, 2.01, 19.6], [3.839, 8.355, 21.955], [8.988, 4.093, 20.139], [9.931, 5.486, 15.252], [1.716, 1.008, 17.041], [9.314, 0.007, 16.23], [9.06, 5.546, 18.579], [4.752, 7.684, 18.124], [7.343, 8.35, 21.957], [3.837, 5.628, 22.158], [0.116, 9.25, 18.107], [3.842, 0.381, 22.151], [5.588, 4.516, 22.449], [2.09, 3.141, 23.919], [3.456, 5.591, 14.163], [9.006, 9.549, 20.223], [5.633, 9.129, 20.292], [0.336, 7.102, 23.541], [10.348, 6.588, 17.205], [3.762, 8.63, 19.616], [9.087, 0.694, 23.965], [7.46, 9.152, 18.039], [7.34, 5.627, 22.158], [2.085, 4.514, 22.448], [3.84, 3.103, 21.962], [4.038, 8.196, 14.126], [10.444, 9.352, 12.481], [2.407, 9.396, 12.344], [0.379, 8.655, 15.977], [2.179, 4.176, 13.129], [3.883, 2.343, 17.62], [2.935, 2.463, 14.337], [1.19, 4.706, 15.782], [10.218, 1.904, 14.638], [6.734, 3.845, 18.13], [5.588, 5.745, 17.438], [10.04, 7.16, 12.432], [9.675, 7.358, 14.703], [8.892, 3.857, 12.29], [9.398, 7.008, 19.865], [5.706, 9.125, 16.733], [2.247, 7.242, 15.944], [1.703, 9.967, 14.626], [5.132, 2.398, 13.832], [6.017, 3.594, 15.706]]}, "structure_after_r2SCAN": {"cell_angstrom": [10.5, 10.5, 29.0], "elements": "O O O O O Si Si O Si Si Si Si O O O O O O Si O O O Si O Si Si O Si Si O O O O O O Si O O O O Si O O O O Si Si Si O O O Si Si Si O O O O O O O Si O O O Si O O Si Si O O Hf Hf O Hf Hf O Hf O O O O O Hf O O O O Hf O O Hf Hf Hf Hf Hf O Hf O O Hf Hf O O O O O O O O Hf O O Hf O Hf O O O O O Hf O O Hf O O O O O Hf O O O O Hf O Hf O O O Hf O O O Dy Dy Gd O O O O O Dy Dy O Dy O Dy O O Gd O", "tags": "11100010101011010011110001001100010111001110101101010011110111000111000021212112221112111112212111112221211122222222222121111112212221112112122211111111111111111111", "positions_angstrom": [[9.551, 9.593, 10.102], [1.474, 7.776, 9.889], [5.203, 0.687, 15.717], [3.056, 2.138, 5.148], [9.836, 2.84, 7.44], [6.588, 8.017, 8.397], [6.444, 6.364, 11.157], [6.633, 6.939, 7.193], [2.953, 8.249, 9.29], [5.746, 5.693, 6.705], [5.223, 3.666, 11.134], [9.728, 3.36, 5.886], [1.44, 0.807, 12.063], [7.383, 0.949, 13.863], [7.892, 8.933, 8.243], [5.636, 7.008, 15.371], [4.562, 0.267, 6.315], [6.863, 2.815, 7.38], [5.414, 7.656, 13.902], [8.088, 4.103, 14.242], [5.131, 0.356, 12.638], [6.544, 7.378, 9.892], [1.737, 2.535, 5.981], [1.404, 1.349, 7.058], [3.181, 6.99, 6.561], [0.211, 7.054, 9.094], [0.522, 5.616, 8.39], [4.098, 9.515, 7.182], [9.134, 10.103, 11.55], [7.902, 2.289, 16.037], [2.936, 9.624, 8.333], [5.341, 8.984, 8.071], [10.031, 4.957, 6.011], [0.42, 3.242, 11.632], [1.696, 6.51, 6.159], [0.461, 1.722, 11.144], [3.644, 8.563, 10.693], [1.561, 7.138, 13.085], [3.284, 7.019, 8.195], [5.412, 4.876, 8.066], [8.545, 1.213, 14.965], [0.626, 1.603, 9.541], [5.375, 5.233, 10.775], [1.871, 3.975, 6.75], [6.395, 3.148, 12.147], [6.883, 3.196, 5.786], [2.415, 1.128, 17.639], [7.299, 3.761, 15.616], [3.531, 8.483, 6.059], [7.962, 5.045, 16.399], [0.426, 2.668, 5.026], [2.638, 6.991, 14.324], [5.512, 3.273, 8.181], [0.095, 1.511, 8.013], [10.35, 8.232, 7.998], [6.279, 9.051, 14.143], [9.613, 6.772, 10.173], [3.837, 3.448, 11.951], [6.562, 4.777, 5.656], [7.577, 9.767, 11.907], [9.374, 1.236, 11.51], [9.354, 9.398, 8.52], [9.449, 0.382, 7.915], [4.343, 6.039, 5.98], [8.344, 2.953, 5.178], [6.54, 10.272, 13.057], [5.42, 2.853, 9.728], [5.845, 7.101, 12.494], [0.892, 5.282, 6.851], [4.426, 1.811, 5.939], [4.299, 2.592, 7.362], [5.72, 2.302, 5.09], [6.914, 1.823, 23.151], [0.084, 3.038, 19.472], [1.662, 0.68, 23.57], [0.099, 8.308, 19.418], [3.414, 1.83, 23.15], [6.967, 1.284, 18.308], [8.597, 0.072, 17.997], [1.659, 5.934, 23.578], [-0.089, 3.083, 21.572], [8.662, 8.373, 23.519], [6.798, 6.421, 18.502], [0.0, 4.451, 18.068], [3.416, 3.443, 19.307], [5.166, 0.68, 23.573], [1.668, 7.25, 18.734], [7.834, 5.716, 11.69], [1.81, 1.905, 18.973], [5.436, 2.01, 17.112], [10.157, 5.093, 13.133], [-0.091, 5.609, 21.763], [3.409, 7.084, 23.148], [1.23, 1.12, 14.455], [8.662, 9.741, 22.041], [6.66, 2.921, 19.546], [6.994, 8.185, 19.441], [5.158, 4.354, 19.988], [1.451, 5.722, 17.215], [9.554, 1.566, 18.795], [8.659, 5.932, 23.581], [-0.089, 1.826, 23.151], [5.163, 9.744, 22.045], [3.23, 4.903, 17.82], [5.161, 5.936, 23.577], [1.621, 9.534, 19.983], [3.268, 10.228, 17.893], [1.703, 4.253, 20.028], [6.914, 0.358, 21.753], [5.161, 3.122, 23.525], [8.662, 3.118, 23.533], [1.661, 9.747, 22.042], [1.658, 8.375, 23.514], [-0.089, 8.335, 21.561], [6.912, 7.08, 23.15], [-0.089, 0.362, 21.755], [8.661, 4.49, 22.058], [6.921, 3.081, 21.572], [5.158, 8.376, 23.52], [4.88, 1.992, 19.231], [3.412, 8.336, 21.562], [8.569, 4.109, 19.798], [9.586, 5.453, 15.052], [1.349, 0.961, 16.443], [8.929, -0.064, 15.87], [8.693, 5.577, 18.297], [4.347, 7.676, 17.823], [6.916, 8.33, 21.563], [3.41, 5.608, 21.765], [-0.29, 9.286, 17.77], [3.415, 0.362, 21.757], [5.162, 4.496, 22.055], [1.663, 3.121, 23.525], [3.355, 5.567, 14.259], [8.569, 9.569, 19.845], [5.212, 9.162, 19.923], [-0.09, 7.082, 23.147], [10.006, 6.602, 16.939], [3.344, 8.668, 19.243], [8.66, 0.675, 23.571], [7.037, 9.146, 17.677], [6.913, 5.608, 21.764], [1.659, 4.494, 22.054], [3.413, 3.083, 21.568], [3.814, 8.147, 13.941], [10.114, 9.25, 12.499], [2.136, 9.15, 12.167], [0.035, 8.645, 15.679], [1.915, 4.299, 13.123], [3.464, 2.342, 17.236], [2.606, 2.426, 14.132], [0.915, 4.781, 15.478], [9.858, 1.827, 14.252], [6.366, 3.784, 17.762], [5.198, 5.728, 17.147], [9.721, 7.041, 12.254], [9.32, 7.293, 14.475], [8.641, 3.691, 12.196], [8.982, 7.06, 19.543], [5.263, 9.126, 16.411], [1.957, 7.279, 15.798], [1.556, 9.723, 14.354], [4.809, 2.243, 13.667], [5.698, 3.53, 15.431]]}, "notes_on_the_results": {"known_limit": "Where our DFT code holds a lanthanide's 4f shell in the core, it uses pslibrary's PAW files with an added f projector. That projector was set by agreement with VASP, so a repeat in VASP isn't wholly independent. "}, "run_times": ["melt and quench of 2 cells with the learned potential PET-MAD, 64 runs (164 atoms): 3,601 to 6,739 s each on 4 vCPUs (AMD EPYC).", "r²SCAN relaxation in VASP, 128 runs (164 atoms): 1,107 to 6,938 s each on 16 vCPUs (AMD EPYC, Intel Xeon).", "HSE06 single point in VASP, 4 runs (164 atoms): 1,391 to 2,169 s each on 16 vCPUs (AMD EPYC, Intel Xeon)."]}